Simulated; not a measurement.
{"formula": "YMgAg", "space_group": "P-62m", "property": "surface energy and work function", "of": {"face": "(1 0 -1 0)", "termination": "Y, with Ag at 0.53 Å beneath it as cut"}, "method": {"name": "r²SCAN on a slab", "program": "dft", "known_error": "In our r²SCAN tests, work functions were 0.2 eV too low on average and up to 0.7 (37 faces of 16 crystals), and five elements' mean surface energies within 21% of measurement; compounds' are untested."}, "notes": ["The surface stress is rough: in our test on one face of a metal, it went from 0.8 to 1.9 N/m with the mesh and the thickness.", "The cut breaks 12.5 Y–Ag (3.11 Å), 12.5 Y–Mg (3.35 Å) and 6.3 Mg–Ag (2.95 Å) bonds per nm², for the two new faces together.", "The slab is bare and stoichiometric. A learned potential (PET-OMat) chose its cut and starting positions, from which r²SCAN relaxed it. A reconstruction may have been missed, and no other thickness was tried."], "values": {"surface_energy_J_per_m2": 1.22, "work_function_eV": 3.22, "tensile_surface_stress_averaged_over_directions_N_per_m": 0.5, "outer_atoms_move_out_from_slab_middle_A": {"Y": -0.21}}, "structure": {"cell": {"a": 7.633, "c": 4.187}, "sites": [["Y", "3f", 0.4136, 0, 0], ["Mg", "3g", 0.7563, 0, 0.5], ["Ag", "1a", 0, 0, 0], ["Ag", "2d", "1/3", "2/3", 0.5]], "relaxed_in": "r²SCAN", "starting_structure": "a measured one from the Crystallography Open Database", "slab": {"atoms": 18, "thickness_A": 13.2, "surface_cell": {"a": 4.19, "b": 7.63, "gamma": 90.0}}}, "ground_state": {"method": "r²SCAN", "program": "dft", "energy_above_hull_meV_per_atom": 0, "magnetic_order": "none"}, "notes_on_the_results": {"notes": ["Another cut of this face gives 1.12 J/m², as the mean of its two sides.", "Another cut of this face gives 1.1 J/m², as the mean of its two sides."]}, "run_times": {"this_property": ["The learned potential PET-OMat, first guess at the structure, which DFT may not use (9 atoms): 11 s on 4 vCPUs (Intel Xeon).", "The learned potential PET-OMat, screening and relaxations of candidate slabs, 3 runs (at most 112 atoms): from 25 s (1 face) to 2.9 min (10 faces) on 16 vCPUs, summing to 3.9 min.", "r²SCAN relaxation in a fixed cell, 6 runs (cell with vacuum, 4 steps): from 24 s (27 atoms, 25 k-points) to 4.9 min (72 atoms, 15 k-points) on 16 vCPUs, summing to 8.7 min.", "r²SCAN single point, 7 runs: from 27 s (27 atoms, 64 k-points, cell with vacuum) to 3.9 min (72 atoms, 28 k-points, cell with vacuum) on 16 vCPUs (AMD EPYC), summing to 9.4 min.", "r²SCAN single point, 3 runs (9 atoms): from 29 s (1,024 k-points) to 91 s (1,127 k-points) on 4 vCPUs (AMD EPYC), summing to 3.3 min.", "Together these used 6.1 vCPU-hours.", "These runs were for 6 cuts of its faces together."]}}